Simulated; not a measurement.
{"formula": "Pa2BrCl8", "space_group": "C2/m", "property": "band gap", "method": {"name": "HSE06, without phonons or spin–orbit coupling", "program": "dft", "known_error": "We have no test on such magnets, and in our tests on four magnetic dioxides of actinides HSE06 missed the measured gap by 0.3 eV on average."}, "notes": ["Spin–orbit coupling, which is left out, splits a partly filled f shell, and may change this gap markedly.", "Coordinates of k are in the reciprocal axes of the conventional cell.", "The remaining notes are on the crystal's structure and ground state.", "Few compounds of Pa have been made, so a missing competing phase is likelier than usual.", "A partly filled 5f shell has several states in r²SCAN, and a calculation can end in one that is up to 0.1 eV per atom above the lowest, with another gap and another ranking of the magnetic orders.", "r²SCAN puts the filled 5f levels of protactinium too high and the empty ones too low, so the real gap may be much wider than r²SCAN's, as it was by 1.5 to 2 eV in our tests of three dioxides.", "r²SCAN+rVV10 can choose the wrong magnetic order, or give one to a crystal that really has none."], "caution": "The crystal's structure or ground state is in some doubt; see the notes after the results.", "values": {"band_gap_eV": 0.84, "gap_type": "direct", "valence_top_at": "zone-boundary point k = (0, 1, 0.5)", "conduction_bottom_at": "zone-boundary point k = (0, 1, 0.5)", "least_direct_gap_eV": 0.84, "band_gap_with_spin_orbit_eV": null, "sizes_of_the_largest_moments_within_atomic_spheres_μB": {"Pa": 0.42}}, "structure": {"cell": {"a": 7.407, "b": 11.389, "c": 9.038, "beta": 81.27}, "sites": [["Pa", "4i", 0.1334, 0, 0.2837], ["Br", "2a", 0, 0, 0], ["Cl", "4i", 0.2147, 0, 0.5634], ["Cl", "4i", 0.4672, 0, 0.1885], ["Cl", "8j", 0.1206, 0.22, 0.2885]], "relaxed_in": "r²SCAN+rVV10", "starting_structure": "a calculated one from the Alexandria database"}, "ground_state": {"method": "r²SCAN+rVV10", "program": "dft", "energy_above_hull_meV_per_atom": 93, "band_gap_eV": 0.42, "band_gap_with_spin_orbit_eV": 0.33, "magnetic_order": "ferromagnetic", "kind_of_order_is_decided_in_this_method": false}, "notes_on_the_results": {"notes": ["Both edges belong to the majority spin.", "The conduction bands are as low at the zone-boundary point k = (0.5, 0.5, 0.5), to within 0.01 eV.", "HSE06 with spin–orbit coupling isn't set up here for magnets. The change that the coupling makes in r²SCAN+rVV10 would leave a gap of 0.75 eV, but what it does to this partly filled shell there needn't hold in HSE06.", "The remaining notes are on the crystal's structure and ground state.", "The crystal's relaxation moved far from the starting structure.", "The ground state's moments on protactinium are the spins alone, without the orbital moments that spin–orbit coupling brings. The real moments on protactinium, and their order, may be quite different, or they may vanish.", "The magnetic order is undecided, since the lowest states are too close to rank with confidence."]}, "run_times": {"this_property": ["HSE06 single point with band energies (11 atoms, 18 k-points, bands at 5 k-points, spin-polarised): 4.5 min on 16 vCPUs (Intel Xeon).", "PBEsol+U single point (11 atoms, 8 k-points, spin-polarised): 21 s on 4 vCPUs (Intel Xeon).", "HSE06 single point (11 atoms, 18 k-points, spin-polarised): 97 s on 16 vCPUs (Intel Xeon).", "Together these used 1.7 vCPU-hours."]}}